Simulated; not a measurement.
{"formula": "Y3Cu3Ga8", "space_group": "Immm", "property": "plasma frequency and Fermi velocity", "method": {"name": "r²SCAN", "program": "The DFT code and BoltzTraP2 26.3.1", "known_error": "In our tests on 28 metals, its plasma frequencies missed the measured ones by 13% in the median and were mostly too high, most of all in the magnets Fe and FeSn, at 1.7 and 2.6 times the measured."}, "notes": ["BoltzTraP2 interpolated the bands from 2576 irreducible k-points. The sums over the Fermi surface are at 300 K, without spin–orbit coupling. The plasma frequency is Drude's, unscreened. All electrons are taken to have one mean free path λ, which isn't calculated. Correlations that make electrons heavier are left out."], "structure": {"cell": {"a": 4.204, "b": 9.362, "c": 12.324}, "sites": [["Y", "2a", 0, 0, 0], ["Y", "4i", 0, 0, 0.3042], ["Cu", "2d", 0.5, 0, 0.5], ["Cu", "4h", 0, 0.192, 0.5], ["Ga", "8l", 0, 0.2885, 0.1292], ["Ga", "8l", 0, 0.3644, 0.3445]], "relaxed_in": "r²SCAN", "starting_structure": "a calculated one from the Alexandria database"}, "values": {"plasma_frequency_eV": 2.96, "rms_fermi_velocity_1e5_m_per_s": 4.4, "resistivity_times_mean_free_path_1e-16_ohm_m2": 29.1, "lowest_plasma_frequency_eV": 2.75, "highest_plasma_frequency_eV": 3.22, "resistivity_times_mean_free_path_along_best_axis_1e-16_ohm_m2": 26.4, "resistivity_times_mean_free_path_along_worst_axis_1e-16_ohm_m2": 34.5}, "ground_state": {"method": "r²SCAN", "program": "dft", "energy_above_hull_meV_per_atom": 35, "magnetic_order": "none"}, "notes_on_the_results": {"notes": ["The plasma frequency is 3.22 eV along a, 2.89 along c and 2.75 along b, with a root mean square of 2.96. On their own k-mesh, these sums have 0.30 states per eV and atom at the Fermi level.", "The resistivity times λ is 26.4 × 10⁻¹⁶ Ω m² along a, 27.6 along b and 34.5 along c, with a harmonic mean of 29.1."]}, "run_times": {"this_property": ["r²SCAN single point with band energies, 10 runs (14 atoms, 288 k-points): from 14 s (bands at 60 k-points) to 72 s (bands at 1,288 k-points) on 16 vCPUs (AMD EPYC), summing to 6.2 min.", "BoltzTraP2, band interpolation and Boltzmann transport, 5 runs (14 atoms, 6 bands): from 3 s (60 irreducible k-points) to 43 s (2,576 irreducible k-points) on 4 vCPUs (AMD EPYC), summing to 65 s.", "Together these used 1.7 vCPU-hours."]}}